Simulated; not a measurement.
{"formula": "Mn4ZnSiC2", "space_group": "P-6m2", "property": "magnetocrystalline anisotropy and orbital moments", "method": {"name": "r²SCAN with spin–orbit coupling, in the projected form, by second variation, summed by tetrahedra", "program": "dft", "known_error": "On 20 ferromagnetic metals in our tests, given their measured structures and orders, it had the measured easy direction for 16 and the anisotropy constant within a factor of two for 10, but another order can reverse its sign. r²SCAN has no unique form for spins that can tilt. On 60 random magnets with small cells, in the DFT code but with smearing, older PAW data and coarser k-meshes, the spin–orbit part in its multicollinear form, which we trust less, differed from the projected form's by a median of 21%, and had the other sign for 6. In the projected form, second variation came within 10% of self-consistent runs for 56 of the 58 of those that had both."}, "notes": ["The anisotropy is for 0 K, and includes the dipolar energy. We haven't tested the orbital moments against measurements.", "The remaining notes are on the crystal's structure and ground state.", "r²SCAN can give a metal moments that are too large, or that the real one lacks, and can choose the wrong order."], "structure": {"cell": {"a": 2.84, "c": 12.513}, "sites": [["Mn", "2g", 0, 0, 0.3467], ["Mn", "2h", "1/3", "2/3", 0.1703], ["Zn", "1a", 0, 0, 0], ["Si", "1d", "1/3", "2/3", 0.5], ["C", "2i", "2/3", "1/3", 0.2558]], "relaxed_in": "r²SCAN", "starting_structure": "a calculated one from the Open Quantum Materials Database"}, "values": {"anisotropy_constant_MJ_per_m3": 0.12, "anisotropy_energy_meV_per_magnetic_atom": 0.017, "easy_axis": "c", "direction_is_clear_of_the_k_point_error": true, "orbital_moments_μB": {"spins along c": {"Mn1": 0.022, "Mn2": 0.018}, "spins along a": {"Mn1": 0.02, "Mn2": 0.018}}}, "ground_state": {"method": "r²SCAN", "program": "dft", "energy_above_hull_meV_per_atom": 86, "magnetic_order": "antiferromagnetic"}, "notes_on_the_results": {"notes": ["In the calculated order, spins are parallel out to 2.84 Å, and opposed in all of the Mn1–Mn1 pairs at 3.84 Å and in none of the Mn1–Mn2 pairs at 3.95 Å. An element's sites are numbered as they come in the structure. The real crystal's pattern can be another.", "Spin–orbit coupling is added to the collinear state by second variation. In r²SCAN the spin moments within atomic spheres are Mn1 ±2.25, Mn2 ±2.43, C ±0.25 μB.", "The easy axis is c. Spins at right angles to it, along a, cost 0.0165 meV per magnetic atom more, so K = 0.121 MJ/m³, to within about 0.040 from the k-points and how they are summed.", "In meV per magnetic atom, the energy along a less that along c is made of +0.128 from spin–orbit coupling in second variation with smearing, +0.006 from removing the smearing and −0.117 from the dipolar fields between the atoms (without a sample's shape). Half the change in each element's spin–orbit energy is Mn +0.125, Zn +0.003, Si +0.000, C +0.000. That splits what two elements cause together equally between them, and would add up to the first part if second order were exact.", "Orbital moments are means over a site's atoms, projected on orthogonalised (Löwdin) atomic orbitals, in second variation, and positive where parallel to the atom's spin.", "The dipolar part is summed over the spin density of the run without spin–orbit coupling. It leaves out each atom's field on itself, taking an atom to be all the points that lie nearest to it. With touching spheres as the atoms, it would be −0.115 meV per magnetic atom, in place of −0.117.", "In its projected form, r²SCAN sees the spin density only along the direction that is being tested, so a tilt of the spins away from that direction has no exchange field.", "The finest k-mesh has 4,056 points. The directions' energies are summed on it by tetrahedra, which have no smearing but converge more slowly with the k-mesh. The density, the spin and orbital moments and the elements' shares have a Gaussian smearing of 0.1 eV. The PAW data and the cutoff, of 528 eV, are the defaults of the DFT code."]}, "run_times": {"this_property": ["r²SCAN single point (8 atoms, 507 k-points, spin-polarised): 35 s on 4 vCPUs (Intel Xeon).", "NumPy and SciPy, dipolar sum over the spin density: 7 s on 4 vCPUs (Intel Xeon).", "r²SCAN single point with force-theorem magnetic anisotropy, continued from the converged state (8 atoms, 507 k-points, 4,056-point k-mesh for the non-self-consistent bands, spin-polarised): 6.2 min on 4 vCPUs (Intel Xeon).", "Together these used 28 vCPU-minutes."]}}